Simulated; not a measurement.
{"reaction": "Ti(NMe2) → Ti + NMe2", "what": "Loss of NMe2 from (dimethylamido)titanium as a radical, in the gas", "ligands": {"NMe2": "dimethylamido"}, "about": "Each species is calculated as one uncharged molecule in vacuum, in its lowest form found, whatever its form in a real solid, liquid or vapour. Molecules are chosen to fill series, and some have never been made.", "series": ["Loss of NMe2 from M(NMe2) as a radical, in the gas", "Loss of X from TiX as a radical, in the gas", "Loss of NMe2 from Ti(NMe2)ₙ as a radical, in the gas"], "method": {"program": "The DFT code, in Gaussian basis sets, with all electrons and scalar relativity (X2C).", "structures": "Shapes, conformers and spins were searched with the learned potential OrbMol-v2. The lowest few of each spin were then relaxed in PBE0-D3(BJ), which also gave the harmonic vibrations. That used x2c-TZVPPall on C and H, and the energies' basis on other atoms.", "energies": "Single points on those structures, each with a search for lower electronic states, in x2c-TZVPPall (quadruple zeta from K on) with added diffuse functions, and with no counterpoise correction. Open shells are unrestricted, and so is a singlet where that lowers it. Each species has the spin that is lowest in ωB97M-V, which is the main method. ωB97M(2) is a double hybrid. Its second-order term can fail badly for a partly filled d shell, above all in the first row.", "CCSD(T)": "On restricted Hartree–Fock orbitals, in x2c-TZVPPall, plus MP2's change on going to x2c-QZVPPall with added diffuse functions. Hf to Hg instead have cc-pwCVTZ-PP and cc-pwCVQZ-PP, with core potentials. The valence is correlated, with any shells just under it, and the rest is frozen. It isn't extrapolated to a complete basis.", "thermal_terms": "An ideal gas at 1 bar, of rigid rotors with PBE0-D3(BJ)'s unscaled harmonic vibrations. The entropy of modes under about 100 cm⁻¹ is damped by Grimme's formula. Only one conformer counts, so entropies and free energies of floppy molecules are rough. All the methods share these terms, and the spin–orbit shift.", "charges_and_bond_orders": "Intrinsic charges and spin populations come from the DFT code's own form of intrinsic atomic orbitals, and bond orders are Wiberg–Mayer indices in similar orbitals.", "spin_orbit_coupling": "Only degenerate radicals' first-order lowering is counted, from their PBE0 orbitals, or for a free atom from the DFT code's built-in PBE atom."}, "check_against_measurements": "This reaction counts as unchecked, as the check had too few cases like it. On 30 measured transition metals' bond enthalpies (nearly all to F, Cl or methyl, and none of them to Zr or Hf), ωB97M-V is off by a mean of 18 kJ/mol (4.8%), and passes the marks that were set beforehand.", "check_of_the_search": "Of 139 random reactions that were searched again, with 2.5 times the effort and other random starts, 0 of 263 species and 2 of 32 saddles came out over 4 kJ/mol lower. The largest fall in a barrier was 41 kJ/mol (13%). The reaction enthalpies moved by a mean of 0.1 kJ/mol (0.04%). That leaves out 1 whose repeat hadn't ended.", "doubts": ["Some of these results are doubtful; see the notes after them."], "products_less_reactants": {"enthalpy_at_298_K_kJ_per_mol": {"ωB97M-V": 263.2, "PBE0-D3(BJ)": 303.5, "r²SCAN-D4": 329.0, "ωB97M(2)": 273.6, "CCSD(T)": 269.8}, "agreement": "The 5 values agree on its sign. They span 66 kJ/mol, or 25% of ωB97M-V's.", "its_parts_kJ_per_mol": {"ωB97M-V electronic energy": 269.8, "spin–orbit shift": -2.8, "PBE0-D3(BJ) zero-point energy": -8.5, "heating to 298 K": 4.8}, "PBE0-D3(BJ)_entropy_at_298_K_J_per_mol_K": 135, "ωB97M-V_Gibbs_energy_at_1_bar_kJ_per_mol": {"298 K": 223, "500 K": 196, "700 K": 169}, "D3(BJ)_dispersion's_part_of_PBE0's_value_kJ_per_mol": 7.2}, "the_broken_bond_in_PBE0-D3(BJ)": {"ligand": "NMe2", "distances_Å": {"Ti–N": 1.914}, "bond_order": 0.98, "relaxed_force_constant_N_per_m": 294, "ligand's_intrinsic_charge_e": -0.41, "ligand's_Bader_charge_e": -0.62, "electronic_energy_to_part_the_unrelaxed_fragments_kJ_per_mol": 309, "their_relaxation_afterwards_kJ_per_mol": {"the rest": 0, "the ligand": -1}}, "ceilings_on_the_rate": {"method": "A rough ceiling, as no path was searched: the equilibrium constant, times the rate at which the two products would rejoin if every collision of hard spheres 5 Å across did so, and at most kT/h. A barrier to rejoining, a change of spin or the need to line up makes the real rate lower, perhaps by powers of ten. It's the forward rate alone, in the high-pressure limit, so a small molecule at a reactor's pressure can be far slower, and a surface far faster. The rates aren't checked against measurements, and an error of 10 kJ/mol changes one 8-fold at 300 °C. The methods share their entropies, whose error can be tenfold too, and isn't in the spread.", "200 °C": {"log10_of_the_rate_per_s": {"ωB97M-V": -12.1, "PBE0-D3(BJ)": -16.6, "r²SCAN-D4": -19.4, "ωB97M(2)": -13.3, "CCSD(T)": -12.8}, "spread_across_methods_in_powers_of_ten": 7.3, "in_ωB97M-V": {"set_by": "the products' parting", "ΔH_kJ_per_mol": 264, "log10_of_the_prefactor_of_exp(−ΔH/RT)_per_s": 17.0}}, "300 °C": {"log10_of_the_rate_per_s": {"ωB97M-V": -7.1, "PBE0-D3(BJ)": -10.7, "r²SCAN-D4": -13.1, "ωB97M(2)": -8.0, "CCSD(T)": -7.7}, "spread_across_methods_in_powers_of_ten": 6.0, "in_ωB97M-V": {"set_by": "the products' parting", "ΔH_kJ_per_mol": 264, "log10_of_the_prefactor_of_exp(−ΔH/RT)_per_s": 17.0}}, "400 °C": {"log10_of_the_rate_per_s": {"ωB97M-V": -3.5, "PBE0-D3(BJ)": -6.7, "r²SCAN-D4": -8.7, "ωB97M(2)": -4.4, "CCSD(T)": -4.1}, "spread_across_methods_in_powers_of_ten": 5.1, "in_ωB97M-V": {"set_by": "the products' parting", "ΔH_kJ_per_mol": 264, "log10_of_the_prefactor_of_exp(−ΔH/RT)_per_s": 17.0}}}, "species": [{"species": "Ti(NMe2)", "name": "(dimethylamido)titanium", "formula": "C2H6NTi", "spin": "quartet", "⟨S²⟩_in_ωB97M-V": 3.757, "spins_tried": ["doublet", "quartet"], "electronic_energies_of_other_low_spins_over_this_one_kJ_per_mol": {"broken-symmetry doublet (a mixture of spins, with ⟨S²⟩ = 1.08 in ωB97M-V)": {"ωB97M-V": 11.9, "PBE0-D3(BJ)": 36.6, "r²SCAN-D4": 40.7, "ωB97M(2)": 19.6}}, "starts_relaxed": {"by the learned potential": 34, "by DFT, until clearly higher": 2}, "in_PBE0-D3(BJ)": {"bonds_to_the_centre": [{"ligand": "NMe2", "count": 1, "distances_Å": {"Ti–N": 1.914}, "bond_order": 0.98, "relaxed_force_constant_N_per_m": 294, "ligand's_intrinsic_charge_e": -0.41}], "centre's_charge_e": {"intrinsic": 0.41, "Bader": 0.62}, "centre's_intrinsic_spin_population": 3.05, "dipole_moment_D": 0.29, "highest_filled_level_eV": -4.44, "orbital_gap_eV": 3.04, "zero_point_energy_kJ_per_mol": 211.3, "entropy_at_298_K_J_per_mol_K": 324, "strongest_harmonic_infrared_bands_[cm⁻¹,km/mol]": [[982, 89], [1208, 52], [2961, 242], [2995, 90], [3060, 80]], "atoms_Å": "Ti 0.000 0.000 0.000; C 1.456 2.415 -0.935; N 1.525 1.107 -0.337; C 2.877 0.727 -0.020; H 0.419 2.681 -1.164; H 2.024 2.470 -1.875; H 1.856 3.195 -0.270; H 3.347 1.424 0.689; H 3.517 0.695 -0.915; H 2.902 -0.269 0.434"}}, {"species": "Ti", "name": "titanium atom", "formula": "Ti", "spin": "triplet", "⟨S²⟩_in_ωB97M-V": 2.002, "spins_tried": ["singlet", "triplet", "quintet"], "electronic_energies_of_other_low_spins_over_this_one_kJ_per_mol": {"quintet": {"ωB97M-V": 51.4, "PBE0-D3(BJ)": 6.4, "r²SCAN-D4": -27.8, "ωB97M(2)": 74.5}, "broken-symmetry singlet (a mixture of spins, with ⟨S²⟩ = 1.00 in ωB97M-V)": {"ωB97M-V": 45.7, "PBE0-D3(BJ)": 48.2, "r²SCAN-D4": 43.3, "ωB97M(2)": 45.6}}, "in_PBE0-D3(BJ)": {"centre's_intrinsic_spin_population": 2.0, "dipole_moment_D": 0.0, "highest_filled_level_eV": -4.74, "orbital_gap_eV": 2.45, "zero_point_energy_kJ_per_mol": 0.0, "entropy_at_298_K_J_per_mol_K": 180, "atoms_Å": "Ti 0.000 0.000 0.000"}}, {"species": "NMe2", "name": "dimethylaminyl radical", "formula": "C2H6N", "smiles": "C[N]C", "spin": "doublet", "⟨S²⟩_in_ωB97M-V": 0.754}], "notes_on_the_results": {"doubts": ["The methods disagree on the spin of Ti: the quintet is lower in r²SCAN-D4. Every value is for the triplet.", "The DFT code warned of Ti(NMe2) in CCSD(T) (other roots), so that method's value is less sure."]}, "run_times": ["search over shapes, conformers and spins, with the learned potential OrbMol-v2, 2 runs (9 to 10 atoms): 11 to 34 s each on 4 vCPUs (AMD EPYC).", "PBE0-D3(BJ) relaxations and vibrations, in the DFT code, 3 runs (1 to 10 atoms): 16 to 499 s each on 4 vCPUs (AMD EPYC).", "single points in four functionals, with PBE0's charges and bond orders, in the DFT code, 6 runs (1 to 10 atoms): 31 to 479 s each on 4 vCPUs (AMD EPYC).", "CCSD(T) in a triple-zeta basis, and MP2 in a quadruple-zeta one, in the DFT code, 2 runs (9 to 10 atoms): 28 to 841 s each on 8 vCPUs (AMD EPYC).", "CCSD(T) in a triple-zeta basis, and MP2 in a quadruple-zeta one, in the DFT code (1 atoms): 27 s on 4 vCPUs (AMD EPYC).", "PBE0-D3(BJ) single points of the two unrelaxed fragments, in the DFT code (1 atoms): 14 s on 4 vCPUs (AMD EPYC)."]}